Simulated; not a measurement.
{"title": "Selective deposition: HfCp₂Me₂ [bis(cyclopentadienyl)dimethylhafnium] on a layer of the inhibitor BuPO₃H₂ [butylphosphonic acid] on amorphous HfO₂ with 6.7 OH per nm²", "layer": {"each_molecule_binds_by": "BuPO₃H₂ + OH* → PC₄H₁₀O₃* + H₂O", "molecules_in_the_full_cell": 4, "molecules_per_nm2": 3.3, "note": "The layer is taken as given here, whether or not it would form and last at a process's temperature. Its groups differ in their H atoms, and by their shortest bonds the cell has 2 PC₄H₁₀O₃, 1 PC₄H₁₁O₃ and 1 PC₄H₉O₃."}, "notation": "A star marks what is bound to the surface, and an inhibitor's group is written as its formula in square brackets.", "series": [{"series": "Selective deposition: HfCp₂Me₂ [bis(cyclopentadienyl)dimethylhafnium] on a layer of BuPO₃H₂ [butylphosphonic acid] on each surface", "what_changes": "the surface"}, {"series": "Selective deposition: each precursor on a layer of BuPO₃H₂ [butylphosphonic acid] on amorphous HfO₂ with 6.7 OH per nm²", "what_changes": "the precursor"}, {"series": "Selective deposition: HfCp₂Me₂ [bis(cyclopentadienyl)dimethylhafnium] on a layer of each inhibitor on amorphous HfO₂ with 6.7 OH per nm²", "what_changes": "the inhibitor"}], "method": {"slab": "The slab was cut from a glass that the learned potential PET-MAD-S 1.6 quenched from the melt, and that r²SCAN+rVV10 relaxed to zero stress. Its lower part is held, and carries three split water molecules. That potential placed the water, and annealed the slab, and r²SCAN+rVV10 then chose among several forms. Learned potentials proposed the layer's packing. For this record DFT relaxed all but the 49 held atoms of the slab's 169 (Hf₂₈P₄C₁₆H₅₀O₇₁), in a periodic cell of 11.05 by 10.82 Å at 92° (1.19 nm²) that is 35 Å high. Those atoms and that height are the full layer's.", "dft": "Plane-wave PAW DFT, with a cutoff of 540 eV (around which the plane waves fade out), the Γ point alone, Gaussian smearing of 0.01 eV and a dipole correction. Each gas is one molecule in a box, at the same cutoff. Structures were converged on r²SCAN+rVV10's own forces, to 0.05 eV/Å, or at worst 0.1, unless a doubt says otherwise, by our optimiser, in which a learned potential only chooses the next point. Each energy is then a single point with a search for lower electronic states, magnetic ones included. The values in HSE06-D3(BJ), optB88-vdW, rev-vdW-DF2 and ωB97M-V are such single points on r²SCAN+rVV10's structures, and not those methods' own minima or saddles.", "search": "The structures were proposed by the potential PET-MAD (PET-MAD-S 1.6, learned from r²SCAN without spin), with D3(BJ) added. For binding, the whole precursor was dropped on the layer from up to 30 starts, and the lowest were briefly annealed with the layer. A reaction's own start counts as bound too, unless the potential's way in to it has a hump that would hinder it. A lower start behind such a hump is noted, or listed as a reaction if it binds by over 1.8 eV. Each search's energies count from the lowest, in DFT, of a few forms of the layer alone, among them any lower one that it had itself made. These reactions were searched, unless a note says otherwise: the sort that is fastest on the clean face and up to two others, at the roomiest places that the layer leaves, and the likeliest of a few sorts of attack on the inhibitor. For each, the precursor was lowered into the layer from up to 30 starts, held with its bonds half made, and annealed. The lowest structures were climbed to saddles, or scanned along those bonds. Where the top was low, the precursor was also drawn back out by stages, to look for a higher point on its way in. DFT then converged the best path's top and its products, but didn't follow the path between them. A saddle has a negative curvature in DFT along the reacting bonds, and may have soft unstable motions besides. Where none was reached, the top is a structure that springs held, without the springs' energy, which can lie above or below the true saddle. Where the way in has a top too, the values are for the one whose free energy at 500 K is estimated to be higher, and each rate takes whichever is higher by its own method and temperature. One search or more was repeated with springs that keep the face's reacting atoms or the attacked inhibitor in place, as its first path had strayed. That can also bar a real path, such as one that pulls an atom out of the face. A second learned potential also annealed some of the best structures, and its structure is used where DFT found that clearly lower. A lower pose or path, or another reaction altogether, may exist.", "states": "All of these are r²SCAN+rVV10's, unless a key names another method. An atom's number is its place in the cell, and a bonded neighbour is any atom within about 1.3 times the sum of the covalent radii, which at a saddle can be a mere contact. Energies count from the surface before the step, with any arriving gas far away. A slab's gap and edges are those of the whole thin slab at its k-points, surface states and underside included, so they aren't the material's own. The dipole is the whole cell's, and is positive where its positive end is on top. The room above a site is the mean distance to the inhibitors' nearest heavy atom from points 1.5, 3 and 4.5 Å above it, each counted up to 6 Å. Positions are those of the precursor and the atoms that hold it, with the vacuum along +z.", "rates": "Rates are by transition-state theory, from each named method's energies on r²SCAN+rVV10's structures, with a value for each temperature. The spread is the range of the methods' logarithms. rev-vdW-DF2 and optB88-vdW are close kin, so their agreement shows little. Gases are ideal, with their translation, rigid rotation, symmetry number and spin. Calculated vibrations are r²SCAN+rVV10's harmonic ones, of the whole molecule and of the surface's light atoms that it engages. A small imaginary one counts as real, and any under 50 cm⁻¹ is raised to that. Estimated vibrations come from a rule of ours, which turns a gas's rigid motions into soft vibrations and is fitted to calculated ones, so their prefactors are only typical ones. On 919 calculated states, most of them outside that fit, it misses the free energy's thermal part by 12% on average (about 13-fold in a rate at 280 °C), and by far more with bulky ligands, so it's shifted to match a like calculated state where there is one. For a bulky precursor that is bonded or reacting on an insulator's layer, that shift instead comes from fits of ours to how tightly its structure is held, made on about 4,000 calculated states. With each face left out in turn, they miss those states' thermal part by 5% on average (about threefold in a rate at 250 °C). They're less sure in the most crowded states, and at a top that is no saddle. Every site is taken to cover 0.2 nm², to match the calculated one, to ignore its neighbours and to trap each molecule that strikes it while it's empty. Desorption follows from that by detailed balance. “At once” marks a constant over kT/h, about 10¹³ s⁻¹, where this theory fails and no spread is given. A reaction's rate is how fast an unreacted site is converted for good, if that were its only reaction. A product can fall back until its by-product leaves, or until a further step uses it up, which is assumed to take a second. Only the time that a site spends unreacted is counted, so a rate can exceed that step's. The rate includes the wait for a molecule, so it can't exceed the collisions, and methods that all reach that limit may still differ on the barrier. Tunnelling, other conformers and a weakly bound molecule's free gliding are left out, so the spread isn't the whole error. These are single steps on an ideal face, and not rates of growth."}, "known_errors": ["This method's transition states missed our check against measurements: r²SCAN+rVV10 put 18 of 19, mostly of small molecules on silicon and metals, lower against the gas than experiments do, and was off by 0.38 eV on average (76% of their mean size, or 3.7 decades in a rate at 250 °C), and rev-vdW-DF2 by 0.30 eV (59%). A second check judged r²SCAN+rVV10's mean errors by pass marks that we fixed beforehand. Its measurements are mostly of small molecules, and its desorptions mostly of weakly bound ones, near 200 K. The 55 free-energy barriers to desorption from metals were 22% off, mostly too high, which passes, but is no better than guessing one value for all (rev-vdW-DF2 was 30% off, mostly too low, and misses). Without Au and Ag r²SCAN+rVV10's error is 32%, which would miss. The 31 on bare oxides and graphite were 18% off, which passes (rev-vdW-DF2 was 29% off, and misses). The 20 prefactors of desorption were 1.5 decades off, mostly too high, which only just passes, but is no better than guessing one value for all. The 16 free-energy barriers to a first reaction on metals were 26% off, mostly too low, which misses (rev-vdW-DF2 was 26% off, mostly too low, and misses). The 14 free-energy barriers to a layer's decomposition on metals were 51% off, mostly too high, which misses, and is no better than guessing one value for all (rev-vdW-DF2 was 50% off, and misses). The worst was four times too high, in a perfect layer that left its fragments no free site, and 3 more layers gave no value. The 10 chances that a precursor reacts at a collision were 4.2 decades off, too high in 8, which misses, and is no better than guessing one value for all (rev-vdW-DF2 was 4.0 decades off, too high in 8, and misses). About half of those references are our estimates from the dose that saturates a face, whereas the calculation is for its best site. The 12 chances that H₂ or CH₄ reacts at a collision with a metal were 1.6 decades off, too high in 12, which passes (rev-vdW-DF2 was 1.0 decades off, too high in 10, and passes). The 43 full layers' densities were 27% off, which misses. On metals the outcome was right for 42 of 43 molecules that react on heating, and 18 of 27 that leave whole, which misses. Another 5 of its slowest cases hadn't ended. No rate was checked for a precursor of Mo, Ru or Hf, on a native oxide, or for any precursor on a layer.", "The layer is one packing in a small periodic cell, on an ideal slab, and a missing molecule repeats in every cell. A real layer has a range of gaps, and boundaries and dirt, and can spread aside to make room. A co-reactant can also change it, as by hydrolysing a silane's remaining ligands. So these numbers don't say whether a real film grows. No barrier in a layer has been checked against a measurement.", "Forty cases on layers were searched again, from another seed and with twice the effort. In r²SCAN+rVV10, 76 bound states moved by 0.06 eV on average (5% of the binding), and three were lower by 0.2 to 0.9 eV. 126 reactions' tops moved by 0.15 eV (13% of their mean distance from the gas's level): 12 were lower by 0.2 to 1.3 eV, and 14 higher by 0.2 to 1.0. So the fastest rate at 250 °C moved over a hundredfold on 17 of 75 faces. Both searches share their potentials and their rules for sites, and can miss the same path.", "Outside the rates, energies are electronic ones, extrapolated to no smearing, with no zero-point, thermal or entropy terms and no spin–orbit coupling. They hold for this slab and coverage, and the slab's size wasn't varied for this case.", "These are calculated steps on ideal slabs, and no forecast of whether or where a film grows, even where the methods agree. A rule that we built on such steps called 22 of 50 published cases of selective deposition rightly (44%), where always saying “no selectivity” gets 25."], "doubts": ["This is one patch of 1.2 nm² of one glass, whose sites differ from each other and from other patches'."], "on_the_full_layer": {"the_layer_alone": {"room_above_the_roomiest_site_Å": 2.7, "gap_eV": {"r²SCAN+rVV10": 4.33, "HSE06-D3(BJ)": 5.45}, "band_edges_from_the_vacuum_eV": {"r²SCAN+rVV10": {"highest_filled": -5.91, "lowest_empty": -1.58}, "HSE06-D3(BJ)": {"highest_filled": -6.63, "lowest_empty": -1.18}}, "dipole_e_Å": 0.32}, "binding": {"value": {"quantity": "adsorption energy of the whole precursor, which is negative where it binds", "eV": {"r²SCAN+rVV10": -0.74, "HSE06-D3(BJ)": -0.82, "optB88-vdW": -1.01, "rev-vdW-DF2": -0.7, "ωB97M-V": -0.87}, "agreement": "The slab's 5 methods with dispersion agree on the sign, and span 0.31 eV, or 42% of r²SCAN+rVV10's value."}, "held_by": "no bond or hydrogen bond, going by distances", "shortest_distances_Å": {"its H to an inhibitor's O": 2.4}, "height_of_its_Hf_above_the_undisturbed_layer's_highest_heavy_atom_Å": 2.2, "bader_charge_of_the_bound_molecule_e": 0.01}, "reactions": [{"sort": "exchange of its Me with the face's O–H", "equation": "O–H* + HfCp₂Me₂ → O–Hf(C₅H₅)₂Me* + CH₄"}, {"sort": "exchange of its C₅H₅ with the face's O–H", "equation": "O–H* + HfCp₂Me₂ → O–Hf(C₅H₅)Me₂* + CpH"}, {"sort": "an attack at the inhibitor's own O–H", "equation": "[C₄H₁₀O₃P]H* + HfCp₂Me₂ → [C₄H₁₀O₃P]Hf(C₅H₅)₂Me* + CH₄"}], "not_searched": ["The clean face's reaction HfCp₂Me₂ → Hf(C₅H₅)₂Me* + Me* wasn't searched here."], "rates": {"celsius": [150, 250, 350], "gas_pressure_Pa": 10, "log10_collisions_with_a_site_per_second": [4.1, 4.1, 4.1], "the_whole_molecule": {"vibrations": "estimated", "entropy_of_adsorption_J_per_mol_K_at_250_C_and_1_bar": -190, "desorption": {"log10_prefactor_per_second_at_250_C": 17.8, "arrhenius_activation_energy_eV_at_250_C": {"r²SCAN+rVV10": 0.62, "rev-vdW-DF2": 0.58, "optB88-vdW": 0.9, "HSE06-D3(BJ)": 0.7, "ωB97M-V": 0.76}, "log10_rate_constant_per_second": {"r²SCAN+rVV10": [10.3, 11.8, 12.7], "rev-vdW-DF2": [10.8, 12.2, 13.1], "optB88-vdW": [7.1, 9.1, 10.5], "HSE06-D3(BJ)": [9.4, 11.0, 12.1], "ωB97M-V": [8.7, 10.5, 11.7], "spread": [3.7, 3.1, 2.6]}}, "log10_share_of_sites_taken_if_it_did_not_react": {"r²SCAN+rVV10": [-6.2, -7.7, -8.7], "rev-vdW-DF2": [-6.7, -8.1, -9.0], "optB88-vdW": [-2.9, -5.1, -6.5], "HSE06-D3(BJ)": [-5.3, -6.9, -8.0], "ωB97M-V": [-4.6, -6.4, -7.6], "spread": [3.8, 3.0, 2.5]}}, "reactions": [{"equation": "O–H* + HfCp₂Me₂ → O–Hf(C₅H₅)₂Me* + CH₄"}, {"equation": "O–H* + HfCp₂Me₂ → O–Hf(C₅H₅)Me₂* + CpH"}, {"equation": "[C₄H₁₀O₃P]H* + HfCp₂Me₂ → [C₄H₁₀O₃P]Hf(C₅H₅)₂Me* + CH₄, where the inhibitor's group is in square brackets", "vibrations": "calculated and estimated", "over_its_transition_state_from_the_bound_molecule": {"log10_prefactor_per_second_at_250_C": 12.1, "arrhenius_activation_energy_eV_at_250_C": {"r²SCAN+rVV10": 1.09, "rev-vdW-DF2": 1.2, "optB88-vdW": 1.19, "HSE06-D3(BJ)": 1.19, "ωB97M-V": 1.19}, "log10_rate_constant_per_second": {"r²SCAN+rVV10": [-0.9, 1.6, 3.3], "rev-vdW-DF2": [-2.2, 0.5, 2.4], "optB88-vdW": [-2.1, 0.6, 2.4], "HSE06-D3(BJ)": [-2.1, 0.6, 2.4], "ωB97M-V": [-2.1, 0.6, 2.4], "spread": [1.3, 1.1, 0.9]}}, "log10_reverse_rate_constant_per_second": {"r²SCAN+rVV10": [-12.6, -7.8, -4.5], "rev-vdW-DF2": [-11.4, -6.8, -3.7], "optB88-vdW": [-12.4, -7.6, -4.4], "HSE06-D3(BJ)": [-12.8, -7.9, -4.6], "ωB97M-V": [-14.6, -9.4, -5.9], "spread": [3.2, 2.6, 2.2]}, "desorption_of_its_by_product": "at once", "log10_chance_that_a_colliding_molecule_reacts_before_it_leaves": {"r²SCAN+rVV10": [-11.2, -10.2, -9.5], "rev-vdW-DF2": [-13.0, -11.6, -10.7], "optB88-vdW": [-9.2, -8.6, -8.1], "HSE06-D3(BJ)": [-11.5, -10.4, -9.7], "ωB97M-V": [-10.9, -9.9, -9.2], "spread": [3.8, 3.0, 2.6]}, "log10_rate_per_site_per_second_if_it_were_the_only_reaction": {"r²SCAN+rVV10": [-7.1, -6.1, -5.4], "rev-vdW-DF2": [-8.9, -7.5, -6.6], "optB88-vdW": [-5.1, -4.5, -4.0], "HSE06-D3(BJ)": [-7.4, -6.3, -5.6], "ωB97M-V": [-6.7, -5.8, -5.2], "spread": [3.8, 3.0, 2.6]}}]}}, "on_the_layer_with_one_molecule_missing": {"the_layer_alone": {"room_above_the_roomiest_site_Å": 3.7, "gap_eV": {"r²SCAN+rVV10": 4.31, "HSE06-D3(BJ)": 5.43}, "band_edges_from_the_vacuum_eV": {"r²SCAN+rVV10": {"highest_filled": -5.78, "lowest_empty": -1.47}, "HSE06-D3(BJ)": {"highest_filled": -6.5, "lowest_empty": -1.07}}, "dipole_e_Å": 0.4}, "binding": {"value": {"quantity": "adsorption energy of the whole precursor, which is negative where it binds", "eV": {"r²SCAN+rVV10": -0.99, "HSE06-D3(BJ)": -1.09, "optB88-vdW": -1.19, "rev-vdW-DF2": -0.91, "ωB97M-V": -1.06}, "agreement": "The slab's 5 methods with dispersion agree on the sign, and span 0.28 eV, or 28% of r²SCAN+rVV10's value."}, "held_by": "no bond or hydrogen bond, going by distances", "shortest_distances_Å": {"its H to an inhibitor's O": 2.4}, "height_of_its_Hf_above_the_undisturbed_layer's_highest_heavy_atom_Å": 0.0, "bader_charge_of_the_bound_molecule_e": 0.01}, "reactions": [{"sort": "exchange of its Me with the face's O–H", "equation": "O–H* + HfCp₂Me₂ → O–Hf(C₅H₅)₂Me* + CH₄"}, {"sort": "exchange of its C₅H₅ with the face's O–H", "equation": "O–H* + HfCp₂Me₂ → O–Hf(C₅H₅)Me₂* + CpH"}, {"sort": "an attack at the inhibitor's own O–H", "equation": "[C₄H₉O₃P]H* + HfCp₂Me₂ → [C₄H₉O₃P]Hf(C₅H₅)₂Me* + CH₄"}], "not_searched": ["The clean face's reaction HfCp₂Me₂ → Hf(C₅H₅)₂Me* + Me* wasn't searched here."], "rates": {"celsius": [150, 250, 350], "gas_pressure_Pa": 10, "log10_collisions_with_a_site_per_second": [4.1, 4.1, 4.1], "the_whole_molecule": {"vibrations": "estimated", "entropy_of_adsorption_J_per_mol_K_at_250_C_and_1_bar": -190, "desorption": {"log10_prefactor_per_second_at_250_C": 17.8, "arrhenius_activation_energy_eV_at_250_C": {"r²SCAN+rVV10": 0.98, "rev-vdW-DF2": 0.9, "optB88-vdW": 1.19, "HSE06-D3(BJ)": 1.08, "ωB97M-V": 1.06}, "log10_rate_constant_per_second": {"r²SCAN+rVV10": [6.0, 8.3, 9.8], "rev-vdW-DF2": [7.0, 9.1, 10.5], "optB88-vdW": [3.6, 6.3, 8.2], "HSE06-D3(BJ)": [4.9, 7.4, 9.0], "ωB97M-V": [5.2, 7.6, 9.2], "spread": [3.4, 2.8, 2.3]}}, "log10_share_of_sites_taken_if_it_did_not_react": {"r²SCAN+rVV10": [-1.9, -4.2, -5.8], "rev-vdW-DF2": [-2.9, -5.0, -6.4], "optB88-vdW": [-0.1, -2.2, -4.1], "HSE06-D3(BJ)": [-0.8, -3.3, -5.0], "ωB97M-V": [-1.1, -3.5, -5.2], "spread": [2.8, 2.8, 2.3]}}, "reactions": [{"equation": "O–H* + HfCp₂Me₂ → O–Hf(C₅H₅)₂Me* + CH₄"}, {"equation": "O–H* + HfCp₂Me₂ → O–Hf(C₅H₅)Me₂* + CpH"}, {"equation": "[C₄H₉O₃P]H* + HfCp₂Me₂ → [C₄H₉O₃P]Hf(C₅H₅)₂Me* + CH₄, where the inhibitor's group is in square brackets", "vibrations": "calculated and estimated", "over_its_transition_state_from_the_bound_molecule": {"log10_prefactor_per_second_at_250_C": 12.1, "arrhenius_activation_energy_eV_at_250_C": {"r²SCAN+rVV10": 1.08, "rev-vdW-DF2": 1.08, "optB88-vdW": 1.03, "HSE06-D3(BJ)": 1.17, "ωB97M-V": 1.12}, "log10_rate_constant_per_second": {"r²SCAN+rVV10": [-0.8, 1.6, 3.3], "rev-vdW-DF2": [-0.8, 1.6, 3.3], "optB88-vdW": [-0.2, 2.1, 3.7], "HSE06-D3(BJ)": [-1.9, 0.8, 2.6], "ωB97M-V": [-1.3, 1.3, 3.0], "spread": [1.7, 1.3, 1.1]}}, "log10_reverse_rate_constant_per_second": {"r²SCAN+rVV10": [-6.7, -2.8, -0.2], "rev-vdW-DF2": [-4.9, -1.4, 1.0], "optB88-vdW": [-6.1, -2.4, 0.2], "HSE06-D3(BJ)": [-6.8, -2.9, -0.2], "ωB97M-V": [-9.2, -4.8, -1.9], "spread": [4.3, 3.4, 2.9]}, "log10_chance_that_a_colliding_molecule_reacts_before_it_leaves": {"r²SCAN+rVV10": [-6.9, -6.7, -6.5], "rev-vdW-DF2": [-7.8, -7.5, -7.2], "optB88-vdW": [-3.8, -4.2, -4.5], "HSE06-D3(BJ)": [-6.7, -6.5, -6.4], "ωB97M-V": [-6.5, -6.3, -6.2], "spread": [4.0, 3.3, 2.7]}, "log10_rate_per_site_per_second_if_it_were_the_only_reaction": {"r²SCAN+rVV10": [-2.7, -2.6, -2.4], "rev-vdW-DF2": [-3.7, -3.4, -3.1], "optB88-vdW": [-0.4, -0.1, -0.4], "HSE06-D3(BJ)": [-2.6, -2.4, -2.3], "ωB97M-V": [-2.4, -2.2, -2.2], "spread": [3.3, 3.3, 2.7]}}]}}, "run_times": ["annealing of the layer with the learned potential PET-MAD and D3(BJ), 2 runs (153 to 169 atoms): 1,025 to 1,207 s each on 16 vCPUs (AMD EPYC).", "search for the precursor's poses on the layer with the learned potential PET-MAD and D3(BJ), 2 runs (182 to 198 atoms): 845 to 1,229 s each on 16 vCPUs (AMD EPYC).", "search for the precursor's reaction in the layer with the learned potential PET-MAD and D3(BJ), 9 runs (182 to 198 atoms): 2,482 to 5,947 s each on 16 vCPUs (AMD EPYC, Intel Xeon).", "r²SCAN+rVV10 relaxation of a molecule in the DFT code, with the learned potential PET-MAD choosing the steps (29 atoms): 43 s on 16 vCPUs (AMD EPYC).", "r²SCAN+rVV10 single point of a molecule in the DFT code, with a search for lower electronic states (29 atoms): 41 s on 16 vCPUs (AMD EPYC).", "r²SCAN+rVV10 relaxation, with the learned potential PET-MAD choosing the steps, 28 runs (153 to 198 atoms): 43 to 764 s each on 16 vCPUs (AMD EPYC, Intel Xeon).", "anneals by molecular dynamics, and relaxations with a learned potential, and not DFT, 8 runs (182 to 198 atoms): 102 to 231 s each on one shared H100.", "r²SCAN+rVV10 single point, with a search for lower electronic states, 21 runs (153 to 198 atoms): 138 to 996 s each on 16 vCPUs (AMD EPYC, Intel Xeon).", "r²SCAN+rVV10 search for a saddle in the DFT code, with the learned potential PET-MAD choosing the steps, 9 runs (182 to 198 atoms): 114 to 734 s each on 16 vCPUs (AMD EPYC, Intel Xeon).", "r²SCAN+rVV10 relaxation of a molecule in the DFT code, with the learned potential PET-MAD choosing the steps, 2 runs (5 to 11 atoms): 27 to 29 s each on 8 vCPUs (AMD EPYC).", "r²SCAN+rVV10 single point of a molecule in the DFT code, with a search for lower electronic states, 2 runs (5 to 11 atoms): 23 to 53 s each on 8 vCPUs (AMD EPYC).", "rev-vdW-DF2 single point, with a search for lower electronic states, 2 runs (153 to 169 atoms): 103 to 114 s each on 16 vCPUs (AMD EPYC).", "optB88-vdW single point, with a search for lower electronic states, 2 runs (153 to 169 atoms): 95 to 97 s each on 16 vCPUs (AMD EPYC).", "HSE06-D3(BJ) single point, with a search for lower electronic states, 2 runs (153 to 169 atoms): 25 to 26 s each on one H200.", "ωB97M-V single point, with a search for lower electronic states, 2 runs (153 to 169 atoms): 54 to 61 s each on one H200.", "rev-vdW-DF2 single point of a molecule in the DFT code, with a search for lower electronic states (29 atoms): 24 s on 16 vCPUs (AMD EPYC).", "optB88-vdW single point of a molecule in the DFT code, with a search for lower electronic states (29 atoms): 30 s on 16 vCPUs (AMD EPYC).", "HSE06-D3(BJ) single point of a molecule in the DFT code, with a search for lower electronic states (29 atoms): 14 s on one H200.", "ωB97M-V single point of a molecule in the DFT code, with a search for lower electronic states (29 atoms): 17 s on one H200.", "rev-vdW-DF2 single point of a molecule in the DFT code, with a search for lower electronic states, 2 runs (5 to 11 atoms): 16 to 24 s each on 8 vCPUs (AMD EPYC).", "optB88-vdW single point of a molecule in the DFT code, with a search for lower electronic states, 2 runs (5 to 11 atoms): 17 s each on 8 vCPUs (AMD EPYC).", "HSE06-D3(BJ) single point of a molecule in the DFT code, with a search for lower electronic states, 2 runs (5 to 11 atoms): 14 to 21 s each on 8 vCPUs (AMD EPYC).", "ωB97M-V single point of a molecule in the DFT code, with a search for lower electronic states, 2 runs (5 to 11 atoms): 60 to 65 s each on 8 vCPUs (AMD EPYC).", "rev-vdW-DF2 single points on 10 structures in the DFT code, with a search for lower electronic states (198 atoms): 1,288 s on 16 vCPUs (Intel Xeon).", "optB88-vdW single points on 10 structures in the DFT code, with a search for lower electronic states (198 atoms): 2,299 s on 16 vCPUs (Intel Xeon).", "HSE06-D3(BJ) single points on 10 structures in the DFT code, with a search for lower electronic states (198 atoms): 7,050 s on 16 vCPUs (AMD EPYC).", "ωB97M-V single points on 10 structures in the DFT code, with a search for lower electronic states (198 atoms): 32,795 s on 16 vCPUs (Intel Xeon).", "r²SCAN+rVV10 force constants by finite differences in the DFT code, 13 runs (29 to 198 atoms): 176 to 3,740 s each on 16 vCPUs (AMD EPYC, Intel Xeon).", "r²SCAN+rVV10 held relaxation, with the learned potential PET-MAD choosing the steps, 2 runs (182 atoms): 123 to 215 s each on 16 vCPUs (Intel Xeon).", "rev-vdW-DF2 single points on 9 structures in the DFT code, with a search for lower electronic states (182 atoms): 2,438 s on 16 vCPUs (Intel Xeon).", "optB88-vdW single points on 9 structures in the DFT code, with a search for lower electronic states (182 atoms): 591 s on 16 vCPUs (AMD EPYC).", "HSE06-D3(BJ) single points on 9 structures in the DFT code, with a search for lower electronic states (182 atoms): 6,667 s on 16 vCPUs (Intel Xeon).", "ωB97M-V single points on 9 structures in the DFT code, with a search for lower electronic states (182 atoms): 49,456 s on 16 vCPUs (Intel Xeon)."]}